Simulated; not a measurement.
{"formula": "Sc6MnGa5", "space_group": "Immm", "property": "orbital make-up of the electronic states", "method": {"name": "r²SCAN, with Löwdin's projections of the states", "program": "our DFT code", "known_error": "In our tests on 61 crystals, our DFT code and VASP agreed within 0.05 eV on a centre and 1 point on a share nine times in ten, but another choice of orbitals often changes a share by 10 to 60% of itself, and typically moves a centre by 0.1 eV, or by 0.3 for an early metal's d and 0.7 for a metal's p."}, "notes": ["Our DFT code projects the states on free atoms' orbitals, made orthogonal by Löwdin's method, and our own script averages over energy, so counts and shares are approximate.", "A shell's centre is the mean energy of the middle 80% of its filled states, over all its element's atoms, and its marks are the means around their 10% and 90% points. Its count includes its share of the bonds, so a formally empty shell has one too.", "Energies are from the Fermi level, and states are counted down to −12 eV, or −17 for Sc 3d, Ga 4s and Ga 4p. A shell may have gaps between its marks, so its centre is a mean and needn't be a level. Weight in a distant band can pull a mark far out, and the centre too.", "Densities of states are of both spins, and are converged to about 5%, except beside narrow peaks and in dips. Those at the Fermi level are averaged over about 0.1 eV, so beside a steep edge they take in its tail.", "The rest of the states lies in shells that aren't named, such as most elements' outer s, or in no orbital, as between the atoms. Most metals' empty p shells aren't projected on, so their neighbours' counts and shares take in part of that weight.", "The d shell of Sc is wide enough to take in part of the neighbours' states, so its weight in the filled states and at the Fermi level can be too high.", "The remaining notes are on the crystal's structure and ground state.", "r²SCAN can give a metal moments that are too large, or that the real one lacks, and can choose the wrong order."], "structure": {"cell": {"a": 4.69, "b": 6.764, "c": 14.182}, "sites": [["Sc", "4g", 0, 0.2553, 0], ["Sc", "8l", 0, 0.2462, 0.3311], ["Mn", "2b", 0, 0.5, 0.5], ["Ga", "2c", 0.5, 0.5, 0], ["Ga", "4i", 0, 0, 0.1564], ["Ga", "4j", 0.5, 0, 0.3329]], "relaxed_in": "r²SCAN", "starting_structure": "a calculated one from the Alexandria database"}, "values": {"filled_shells": {"Sc 3d": {"electrons_per_atom": 1.9, "centre_eV": -1.81, "lower_mark_eV": -5.4, "upper_mark_eV": -0.2}, "Mn 3d": {"electrons_per_atom": 5.6, "centre_eV": -2.83, "lower_mark_eV": -3.5, "upper_mark_eV": -0.7}, "Ga 4s": {"electrons_per_atom": 1.2, "centre_eV": -6.65, "lower_mark_eV": -8.3, "upper_mark_eV": -3.7}, "Ga 4p": {"electrons_per_atom": 2.5, "centre_eV": -2.46, "lower_mark_eV": -5.6, "upper_mark_eV": -0.8}}, "states_at_the_fermi_level_per_eV_per_atom": 0.67, "mean_states_per_eV_per_atom_in_ranges_from_the_fermi_level": {"−1.5 to 0 eV": 0.56, "−0.3 to 0 eV": 0.68, "0 to 0.3 eV": 0.62, "0 to 1.5 eV": 0.94}, "shares_at_the_fermi_level_percent": {"Sc 3d": 61, "Mn 3d": 17, "Ga 4p": 15, "Ga 4s": 2, "the rest": 6}, "states_at_the_fermi_level_per_eV_per_atom_of_its_element": {"Sc 3d": 0.81, "Mn 3d": 1.33, "Ga 4s": 0.025, "Ga 4p": 0.24}}, "ground_state": {"method": "r²SCAN", "program": "our DFT code", "energy_above_hull_meV_per_atom": 65, "magnetic_order": "ferromagnetic"}, "notes_on_the_results": {"notes": ["Within 1.5 eV of the Fermi level the density of states, per eV and atom and averaged over about 0.1 eV, is highest (1.43) at +1.20 eV. Within 1.5 eV of the Fermi level it is lowest (0.49) at −0.80 eV."]}, "run_times": {"this_property": ["Our DFT code, r²SCAN single point with density of states (12 atoms, 8×8×8 k-mesh, 15×15×15 k-mesh for the density of states, spin-polarised): 2.0 min on 16 vCPUs (AMD EPYC)."]}}